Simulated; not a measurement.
{"formula": "Fe3Al2Si3O12", "space_group": "Cc", "property": "the elastic constants, and the bulk, shear and Young's moduli", "method": {"name": "small strains, starting from the crystal as relaxed in r²SCAN+U (U = 2.5 eV on Fe)", "program": "our DFT code", "run_in": "r²SCAN+U", "as_run": ["Our DFT code strained the relaxed crystal, in r²SCAN+U."], "in_general": "The cell is strained slightly along each independent direction, its atoms are relaxed, and the elastic constants are read from the stresses, in the ground state's own method and magnetic order. The moduli are Hill's means for a dense polycrystal at 0 K. They say how a perfect crystal gives at first, and nothing of when it yields or breaks. Our DFT code, VASP or ABINIT gives the forces and stresses, and our own scripts fit the constants to them. Outside our DFT code they also relax the atoms, and they correct VASP's stress for its cutoff."}, "notes": ["Our DFT code strained the relaxed crystal, in r²SCAN+U."], "structure": {"cell": {"a": 16.314, "b": 11.537, "c": 11.535, "beta": 134.99}, "sites": [["Fe", "4a", 0, 0.0018, 0], ["Fe", "4a", 0.0002, 0.4979, 0.2502], ["Fe", "4a", 0.123, 0.2524, 0.2493], ["Fe", "4a", 0.2464, 0.375, 0.6198], ["Fe", "4a", 0.2509, 0.1249, 0.125], ["Fe", "4a", 0.3731, 0.2479, 0.9995], ["Al", "4a", 0.2479, 0.0009, 0.373], ["Al", "4a", 0.2488, 0.4985, 0.8726], ["Al", "4a", 0.4965, 0.2512, 0.8723], ["Al", "4a", 0.499, 0.2497, 0.3744], ["Si", "4a", 0.123, 0.2495, 0.7472], ["Si", "4a", 0.2474, 0.125, 0.6235], ["Si", "4a", 0.2483, 0.375, 0.1239], ["Si", "4a", 0.373, 0.2504, 0.4973], ["Si", "4a", 0.4971, 0.0003, 0.9971], ["Si", "4a", 0.4969, 0.4997, 0.2469], ["O", "4a", 0.0324, 0.1994, 0.5598], ["O", "4a", 0.0327, 0.2982, 0.7548], ["O", "4a", 0.0447, 0.4024, 0.453], ["O", "4a", 0.0464, 0.0972, 0.8874], ["O", "4a", 0.0947, 0.0486, 0.2544], ["O", "4a", 0.0952, 0.4531, 0.1863], ["O", "4a", 0.1502, 0.2163, 0.4777], ["O", "4a", 0.1505, 0.2855, 0.076], ["O", "4a", 0.1983, 0.0338, 0.6712], ["O", "4a", 0.2003, 0.4657, 0.9779], ["O", "4a", 0.2125, 0.3471, 0.7864], ["O", "4a", 0.2144, 0.1526, 0.8874], ["O", "4a", 0.2813, 0.3477, 0.4532], ["O", "4a", 0.2829, 0.1527, 0.3581], ["O", "4a", 0.296, 0.0347, 0.5741], ["O", "4a", 0.2984, 0.4656, 0.2707], ["O", "4a", 0.3449, 0.2151, 0.7704], ["O", "4a", 0.3453, 0.2831, 0.173], ["O", "4a", 0.4001, 0.0489, 0.9914], ["O", "4a", 0.4002, 0.4488, 0.0601], ["O", "4a", 0.4467, 0.4026, 0.7862], ["O", "4a", 0.4489, 0.0975, 0.3583], ["O", "4a", 0.4637, 0.2025, 0.686], ["O", "4a", 0.4643, 0.2995, 0.4918]], "relaxed_in": "r²SCAN+U (U = 2.5 eV on Fe)", "starting_structure": "a measured one from the Crystallography Open Database"}, "values": {"bulk_modulus_in_GPa": 180, "shear_modulus_in_GPa": 96, "Young's_modulus_in_GPa": 245}, "notes_on_the_results": {"notes": ["Elastic constants in GPa (atoms relaxed under strains of about 1%, x along a and y in the plane of a and b): C₁₁ = 307, C₁₂ = 114, C₁₃ = 117, C₂₂ = 311, C₂₃ = 114, C₃₃ = 307, C₄₄ = 95.0, C₅₅ = 98.7, C₆₆ = 95.0, C₁₅ = −0.4, C₂₅ = 0.0, C₃₅ = −0.3, C₄₆ = 0.1.", "A polycrystal, by Hill's mean: bulk modulus 180 GPa, shear modulus 96.5 GPa, Young's modulus 245 GPa, Poisson's ratio 0.27."]}, "run_times": {"this_calculation": ["Our DFT code, r²SCAN+U relaxation in a fixed cell for the elastic constants, 9 runs (80 atoms, 3×3×3 k-mesh, spin-polarised): from 3.6 min (5 steps) to 11 min (6 steps) on 16 vCPUs, summing to 57 min."]}}